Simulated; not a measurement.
{"formula": "KSb(CO3)2", "space_group": "C2/c", "property": "electric field gradients and quadrupole couplings", "method": {"name": "r²SCAN", "program": "dft", "known_error": "In our tests on 74 crystals, 83 quadrupole couplings of various elements lay typically 10% from the measured ones, and within 25% four times in five, though small ones can be far off."}, "notes": ["The gradients are for atoms at rest. Vzz is the tensor's principal value of largest size. A coupling is the size of eQVzz/h, for the isotope's tabulated quadrupole moment Q (Stone, IAEA, INDC(NDS)-0833, 2021). A site's number counts its element's sites in the structure's order.", "Spin–orbit coupling is left out, which can move the gradients at and beside Sb. In our tests it moved some heavy elements' by next to nothing, and Bi's in Bi₂Se₃ by over half.", "The remaining notes are on the crystal's structure and ground state.", "The gap in r²SCAN is typically 20 to 30% too narrow, by our tests."], "structure": {"cell": {"a": 9.124, "b": 10.011, "c": 7.429, "beta": 117.24}, "sites": [["K", "4e", 0, 0.1402, 0.25], ["Sb", "4e", 0, 0.5736, 0.25], ["C", "8f", 0.2207, 0.3903, 0.2958], ["O", "8f", 0.0742, 0.4073, 0.1324], ["O", "8f", 0.1937, 0.2095, 0.6785], ["O", "8f", 0.2462, 0.0114, 0.5763]], "relaxed_in": "r²SCAN", "starting_structure": "a guess, made by putting other elements into a known structure and scaling its cell"}, "values": {"sites": {"K": {"Vzz_1e21_V_per_m2": -2.36, "asymmetry": 0.27, "isotope": "39K", "quadrupole_coupling_size_MHz": 3.45, "highest_NQR_line_MHz": 1.74}, "Sb": {"Vzz_1e21_V_per_m2": -29.5, "asymmetry": 0.48, "Vzz_axis": "along b", "isotope": "121Sb", "quadrupole_coupling_size_MHz": 388, "highest_NQR_line_MHz": 112}, "C": {"Vzz_1e21_V_per_m2": 2.61, "asymmetry": 0.77}, "O1": {"Vzz_1e21_V_per_m2": 11.3, "asymmetry": 0.43, "isotope": "17O", "quadrupole_coupling_size_MHz": 6.97, "highest_NQR_line_MHz": 2.02}, "O2": {"Vzz_1e21_V_per_m2": -12.8, "asymmetry": 0.56, "isotope": "17O", "quadrupole_coupling_size_MHz": 7.94, "highest_NQR_line_MHz": 2.26}, "O3": {"Vzz_1e21_V_per_m2": 10.8, "asymmetry": 0.4, "isotope": "17O", "quadrupole_coupling_size_MHz": 6.71, "highest_NQR_line_MHz": 1.96}}}, "ground_state": {"method": "r²SCAN", "program": "dft", "energy_above_hull_meV_per_atom": 28, "magnetic_order": "none"}, "notes_on_the_results": {"notes": ["By Löwdin's projections, Sb's p orbital along the axis of Vzz holds 0.67 electrons, and the two across it 0.47 each on average. These counts move charge from anions to cations, so they compare only between sites with like neighbours, and to about 0.03 electron. In our tests such counts followed large changes of a gradient, but not always those of about 10%."]}, "run_times": {"this_property": ["r²SCAN single point with electric field gradients (20 atoms, 144 k-points): 16 s on 16 vCPUs (Intel Xeon).", "r²SCAN single point (20 atoms, 144 k-points): 15 s on 16 vCPUs (Intel Xeon).", "Together these used 8.3 vCPU-minutes."]}}